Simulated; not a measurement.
{"formula": "BiRuF6", "space_group": "R-3", "property": "refractive index and optical absorption", "method": {"name": "r²SCAN by independent particles, moved to HSE06's gap, without excitons, local fields, phonons or spin–orbit coupling", "program": "dft", "known_error": "In our test on PbTe, whose gap spin–orbit coupling nearly closes, this method falsely made it a solar cell of 28% efficiency."}, "notes": ["Spin–orbit coupling, which is left out, may change the gap and this spectrum.", "The onsets share the error of HSE06's gap. In our one test on a magnet of a 4d or 5d metal HSE06's gap was about 2 eV wider than the measured one, and in 44 magnetic insulators of 3d metals it missed by 0.7 eV on average.", "The remaining notes are on the crystal's structure and ground state.", "The ground state's two gaps alone don't show whether spin–orbit coupling has inverted the bands.", "With spin–orbit coupling a gap in r²SCAN is usually too narrow, unless the bands are inverted, so it needn't be nearer the real one than the gap without.", "The magnetic orders were compared without spin–orbit coupling, which is strong on Ru, and can change which is lowest.", "r²SCAN can choose the wrong magnetic order, or give one to a crystal that really has none."], "caution": "Some of these results are doubtful; see the notes after them.", "values": {"refractive_index_at_long_wavelengths": 1.72, "electronic_permittivity": 2.96, "refractive_index_at_589_nm": 1.75, "refractive_index_at_589_nm_by_polarisation": {"across c": 1.75, "along c": 1.77}, "birefringence_at_long_wavelengths": 0.021, "birefringence_at_589_nm": 0.025, "abbe_number": null, "onset_of_direct_absorption_at_1_per_μm_eV": 3.11, "onset_above_band_gap_eV": 0.46, "onset_of_direct_absorption_at_10_per_μm_eV": 4.11, "direct_absorption_at_589_nm_per_μm": 0, "efficiency_of_an_ideal_solar_cell_0.5_μm_thick_by_direct_absorption_percent": 2.3}, "structure": {"cell": {"a": 5.303, "c": 14.885}, "sites": [["Bi", "3a", 0, 0, 0], ["Ru", "3b", 0, 0, 0.5], ["F", "18f", -0.0047, 0.3025, 0.5788]], "relaxed_in": "r²SCAN", "starting_structure": "a calculated one, made by putting other elements into a structure from the Materials Project or the Crystallography Open Database and relaxing it with the learned potential PET-OMat"}, "ground_state": {"method": "r²SCAN", "program": "dft", "energy_above_hull_meV_per_atom": 69, "magnetic_order": "antiferromagnetic", "kind_of_order_is_decided_in_this_method": false}, "notes_on_the_results": {"notes": ["Spin–orbit coupling takes much of r²SCAN's gap, so this spectrum, which lacks it, may be far from the real one.", "Every transition is moved up by 1.82 eV, which makes the least direct gap 2.65 eV, as in HSE06. That is also its band gap.", "The transition across r²SCAN's least direct gap is forbidden or nearly so: its Kane energy 2|p|²/m is under 0.01 eV. No transition at that point up to 3.0 eV higher has a mean Kane energy of 1 eV.", "Direct absorption that is under 1 per μm, but can still matter in a thick piece, begins at the least direct gap of 2.65 eV.", "The polarisations' onsets lie close together: their spread, from where one reaches 1 per μm to where all do, is 0.02 eV.", "Up to 10 eV, the mean ε₂, smoothed by 0.1 eV, has 5 peaks, of which the lowest in energy and the most prominent are 0.76 at 4.1 eV, 3.5 at 7.2 eV, 5.0 at 9.3 eV and 5.1 at 9.8 eV.", "The mean index rises by 0.0309 from 656 to 486 nm, for an Abbe number of 24.4, which doesn't count, since the crystal absorbs at or near those wavelengths.", "Sunlight (AM1.5G) offers 4.5 mA/cm² above the band gap of 2.65 eV, of which a film 500 nm thick on a mirror, with no reflection at its front, absorbs 1.1. With only the radiative loss of a perfect absorber with that gap, a film's efficiency would be 2.3%. That is as uncertain as the absorption near the edge.", "The shift exceeds the gap that it corrects, so the strength of the absorption near the edge is uncertain. Where that absorption is strong, the index is uncertain too, even at long wavelengths. In a magnet one shift for all transitions is crude, and those within an ion's own shell, which colour many such crystals, are missing. With Bi, spin–orbit coupling could lower the edge by anything from almost nothing to about 1.2 eV, and no value from this spectrum is corrected for that. If p, d or f levels of Bi form a band edge, spin–orbit coupling mixes them, which can brighten a weak or forbidden transition, though not one that parity forbids.", "The remaining notes are on the crystal's structure and ground state.", "The magnetic order is undecided, since the lowest states are too close to rank with confidence.", "The gap depends on the order: in r²SCAN and on the same k-points, another state, with a net moment of 1.0 μB per formula unit, has a gap that is 0.15 eV narrower.", "Without a U, the gap in r²SCAN of a compound with moments on an open d shell can be several times too narrow."]}, "run_times": {"this_property": ["HSE06 single point with band energies (16 atoms, 32 k-points, bands at 1 k-point, spin-polarised): 34 s on 16 vCPUs (AMD EPYC).", "r²SCAN single point with independent-particle optics (16 atoms, 196 k-points, 61 empty bands, k·p interpolation between the k-points, spin-polarised): 32 min on 4 vCPUs (Intel Xeon 6975P-C).", "r²SCAN single point with independent-particle optics (16 atoms, 196 k-points, 1 k-point for the optics, 32 empty bands, spin-polarised): 18 s on 16 vCPUs (AMD EPYC).", "Together these used 2.4 vCPU-hours."]}}